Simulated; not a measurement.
{"formula": "CuCdAlS3", "space_group": "Cm", "property": "Pockels effect", "method": {"name": "r²SCAN perturbation theory for χ⁽²⁾, the Raman tensors, the Born charges and the vibrations at Γ, in a clamped cell at 0 K and at low optical frequency", "program": "The DFT code, with our own scripts for combining those by Veithen, Gonze and Ghosez's formula", "known_error": "In our tests on three crystals whose gaps in r²SCAN are under 1.5 eV, CdSe's r was 0.9 times the measured one, GaAs's 1.4 times, and CuCl's had the wrong sign."}, "notes": ["r is in Voigt's notation, with x along a, y along b and z normal to both. Symmetry gives the entries that aren't listed, and all change sign in the inverted crystal.", "Each largest value is over all polarisations of the light and directions of the field. The field's sense, which isn't given, is the one that makes r positive, and its parts' signs follow that.", "A field E changes the refractive index n by −n³rE/2.", "Copper's filled 3d levels lie too high in r²SCAN, which often makes the gap far too narrow, so the electrons' response may be several times too large.", "The electrons' and the ions' parts are given for the six largest entries only.", "The remaining notes are on the crystal's structure and ground state.", "r²SCAN puts Cu's and Ag's filled d levels too high, so such a compound's gap is typically 0.6 to 1.1 eV too narrow, and can close."], "structure": {"cell": {"a": 12.811, "b": 3.834, "c": 5.531, "beta": 115.36}, "sites": [["Cu", "2a", 0, 0, 0], ["Cd", "2a", 0.331, 0, 0.3161], ["Al", "2a", 0.6573, 0, 0.632], ["S", "2a", 0.1497, 0, 0.8632], ["S", "2a", 0.5083, 0, 0.2315], ["S", "2a", 0.8283, 0, 0.6111]], "relaxed_in": "r²SCAN", "starting_structure": "a calculated one, made by putting other elements into a structure from the Materials Project or the Crystallography Open Database and relaxing it with the learned potential PET-OMat"}, "values": {"largest_r_pm_per_V": 2.81, "largest_n3r_pm_per_V": 42.6, "largest_n3r_over_the_permittivity_along_the_field_pm_per_V": 4.79, "of_the_largest_r": {"light_polarised": "at θ = 36° from z and φ = 78° from x", "field": "at θ = 33° from z and φ = 65° from x", "electrons_part_pm_per_V": 2.77, "ions_part_pm_per_V": 0.03, "clamped_permittivity_along_the_field": 8.9, "vibrations_that_give_most": [{"frequency_cm-1": 282, "part_pm_per_V": 0.48, "kinetic_energy": "84% on S"}, {"frequency_cm-1": 470, "part_pm_per_V": -0.29, "kinetic_energy": "60% on Al and 40% on S"}, {"frequency_cm-1": 165, "part_pm_per_V": 0.29, "kinetic_energy": "35% on S, 31% on Cu, 19% on Cd and 14% on Al"}]}, "r_pm_per_V": {"r11": -2.39, "r33": 2.38, "r23": 2.05, "r42": 1.45, "r31": 1.0, "r13": -0.81, "r53": 0.67, "r51": -0.32, "r62": 0.27, "r21": 0.22}, "electrons_parts_pm_per_V": {"r11": -1.4, "r33": 1.97, "r23": 2.48, "r42": 2.35, "r31": 0.02, "r13": -1.17}, "ions_parts_pm_per_V": {"r11": -1.0, "r33": 0.41, "r23": -0.42, "r42": -0.9, "r31": 0.99, "r13": 0.36}, "refractive_indices_for_light_polarised": {"along b": 2.43, "along a": 2.463, "at θ = 0° from z and φ = 180° from x": 2.496}}, "ground_state": {"method": "r²SCAN", "program": "dft", "energy_above_hull_meV_per_atom": 28, "magnetic_order": "none"}, "notes_on_the_results": {"notes": ["The electrons' response keeps r²SCAN's own gap, which is about 1.1 eV on its k-mesh, though a mesh can miss the band edges. The cell is clamped, as above its acoustic resonances, so the part that a piezoelectric strain adds is left out.", "The product n³r is largest for about the same light and field as r.", "The ratio of n³r to the clamped permittivity along the field is largest for about the same light and field as r."]}, "run_times": {"this_property": ["r²SCAN DFPT Raman tensors and χ⁽²⁾ with their ground state (6 atoms, 144 k-points, 1,960-point k-mesh for the density and further k-points of its own for the field's response): 6.0 min on 16 vCPUs (AMD EPYC).", "r²SCAN DFPT Γ-point phonons, permittivity and Born charges with their ground state (6 atoms, 200 k-points, 1,372-point k-mesh for the density and further k-points of its own for the field's response): 58 s on 16 vCPUs (AMD EPYC).", "Together these used 1.9 vCPU-hours."]}}